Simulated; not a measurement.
{"formula": "Li2ZrBr6", "space_group": "P-31m", "property": "band gap", "method": {"name": "HSE06, without phonons or spin–orbit coupling, but for the values that name the coupling", "program": "dft", "known_error": "In our tests on 150 semiconductors to which it gave 1 to 4 eV, HSE06 missed the measured gap by 0.3 eV on average, and was up to about 1 eV too narrow in ionic ones."}, "notes": ["The change that spin–orbit coupling makes to the gap is from HSE06 made self-consistent with it.", "In our tests on 16 gaps under 4 eV, HSE06 with the coupling was 0.2 eV narrower than measured on average, and it can be 1 eV narrower in an ionic crystal."], "values": {"band_gap_eV": 3.8, "gap_type": "indirect", "valence_top_at": "Γ", "conduction_bottom_at": "L", "least_direct_gap_eV": 3.87, "least_direct_gap_at": "Γ", "band_gap_with_spin_orbit_eV": 3.63, "least_direct_gap_with_spin_orbit_eV": 3.7}, "structure": {"cell": {"a": 6.65, "c": 6.247}, "sites": [["Li", "2c", "1/3", "2/3", 0], ["Zr", "1a", 0, 0, 0], ["Br", "6k", 0.3241, 0, 0.2428]], "relaxed_in": "r²SCAN+rVV10", "starting_structure": "a calculated one, made by putting other elements into a structure from the Materials Project or the Crystallography Open Database and relaxing it with the learned potential PET-OMat"}, "ground_state": {"method": "r²SCAN+rVV10", "program": "dft", "energy_above_hull_meV_per_atom": 0, "band_gap_eV": 3.07, "magnetic_order": "none"}, "run_times": {"this_property": ["HSE06 single point with band energies (9 atoms, 3×3×3 k-mesh, bands at 5 k-points): 5 s on 16 vCPUs (AMD EPYC 9R45).", "r²SCAN+SOC single point with band energies (9 atoms, 36 k-points, with a search for the band edges over many further k-points): 10 s on 16 vCPUs (Intel Xeon).", "HSE06+SOC single point with band energies (9 atoms, 3×3×3 k-mesh, bands at 2 k-points): 93 s on 16 vCPUs (Intel Xeon).", "r²SCAN single point, 2 runs (9 atoms): 4 s (4×4×4 k-mesh) and 9 s (192 k-points) on 4 vCPUs.", "r²SCAN single point with band energies, 2 runs (9 atoms, 4×4×4 k-mesh): 8 s (bands at 21 k-points) and 11 s (bands at 62 k-points) on 4 vCPUs (Intel Xeon).", "Together these used 31 vCPU-minutes."]}}